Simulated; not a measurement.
{"formula": "TlBiPo2", "space_group": "R-3m", "property": "effective masses", "method": {"name": "r²SCAN+rVV10 without spin–orbit coupling or phonons, as the bare bands' conductivity masses, averaged over each edge's carriers at 300 K", "program": "The DFT code and BoltzTraP2 26.3.1", "known_error": "Our tests don't cover masses that fail their checks, or that are from a gap under 0.1 eV."}, "notes": ["The remaining notes are on the crystal's structure and ground state.", "Nearly all the compounds of Po from which the hull is built are copies of like elements' compounds, so a missing competing phase is likelier than usual.", "Without spin–orbit coupling, the gap in r²SCAN+rVV10 of a compound of Pb, Bi or Po can be far wider than the real one, as it is in PbTe and Bi₂Te₃."], "caution": "Some of these results are doubtful; see the notes after them.", "values": {"electron_mass_mₑ": null, "hole_mass_mₑ": null}, "structure": {"cell": {"a": 4.625, "c": 23.704}, "sites": [["Tl", "3a", 0, 0, 0], ["Bi", "3b", 0, 0, 0.5], ["Po", "6c", 0, 0, 0.2435]], "relaxed_in": "r²SCAN+rVV10", "starting_structure": "a guess, made by putting other elements into another crystal's structure, with its cell estimated from like compounds, by learned potentials and a fit to DFT's volumes"}, "ground_state": {"method": "r²SCAN+rVV10", "program": "dft", "energy_above_hull_meV_per_atom": 0, "magnetic_order": "none"}, "notes_on_the_results": {"notes": ["Carrier masses, by BoltzTraP2 on the DFT code's bands in r²SCAN+rVV10 without spin–orbit coupling, whose gap is 0.08 eV. They are averaged over the carriers in all of a band edge's valleys at 300 K, with one relaxation time. Below, k is in the reciprocal axes of the conventional cell. The figures in these notes are only a guide, and aren't given as values.", "Electrons, whose edge lies at Γ: 0.082 mₑ in the ab plane and 0.076 along c, with a harmonic mean of 0.080. Their density-of-states mass, with all bands and valleys, is 0.068 mₑ. At the edge's own wavevector, the next band lies 1.01 eV higher. Among the states within 0.1 eV of the edge, that vertical distance falls to about 0.93 eV.", "Holes, whose edge lies at a point near k = (0.14, 0, 1.1): 0.12 mₑ in the ab plane and 0.14 along c, with a harmonic mean of 0.13. Their density-of-states mass, with all bands and valleys, is 0.40 mₑ. At the edge's own wavevector, the next band lies 0.66 eV lower. Among the states within 0.1 eV of the edge, that vertical distance falls to about 0.55 eV.", "With a gap under 0.1 eV the masses are unsure, since a slight error in the levels could close it, or change a light mass greatly.", "The remaining notes are on the crystal's structure and ground state.", "Spin–orbit coupling takes the ground state's density of states at the Fermi level from 0.00 to 0.04 per eV per atom."]}, "run_times": {"this_property": ["r²SCAN+rVV10 single point with band energies, 2 runs (4 atoms, 196 k-points): 16 s (bands at 48 k-points) and 33 s (bands at 248 k-points) on 4 vCPUs (Intel Xeon).", "r²SCAN+rVV10 single point with band energies, 4 runs (4 atoms, 196 k-points): from 8 s (bands at 320 k-points) to 16 s (bands at 253 k-points) on 16 vCPUs, summing to 46 s.", "BoltzTraP2, band interpolation and Boltzmann transport (4 atoms, 2 bands, 772 irreducible k-points): 31 s on 4 vCPUs (AMD EPYC).", "Together these used 18 vCPU-minutes."]}}